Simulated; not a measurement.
{"formula": "Ba2Ca12Ga7", "space_group": "P-6", "property": "electric field gradients and quadrupole couplings", "method": {"name": "r²SCAN", "program": "dft", "known_error": "In our tests on 74 crystals, none a known magnet or with a U, 83 quadrupole couplings lay typically 10% from the measured ones, but small ones can be far off, and in four salts with nearly degenerate d orbitals Fe's Mössbauer splittings were mostly 1.6 to 3 times too large."}, "notes": ["The gradients are for atoms at rest. Vzz is the tensor's principal value of largest size. A coupling is the size of eQVzz/h, for the isotope's tabulated quadrupole moment Q (Stone, IAEA, INDC(NDS)-0833, 2021). A site's number counts its element's sites in the structure's order."], "caution": "Some of these results are doubtful; see the notes after them.", "structure": {"cell": {"a": 13.037, "c": 4.581}, "sites": [["Ba", "1a", 0, 0, 0], ["Ba", "1d", "1/3", "2/3", 0.5], ["Ca", "3j", 0.1007, 0.3991, 0], ["Ca", "3j", 0.392, 0.2154, 0], ["Ca", "3k", 0.0537, 0.779, 0.5], ["Ca", "3k", 0.5412, 0.1088, 0.5], ["Ga", "1e", "2/3", "1/3", 0], ["Ga", "3j", 0.0795, 0.6287, 0], ["Ga", "3k", 0.2556, 0.0438, 0.5]], "relaxed_in": "r²SCAN", "starting_structure": "a calculated one from the Alexandria database"}, "values": {"sites": {"Ba1": {"Vzz_1e21_V_per_m2": -1.25, "asymmetry": 0.07, "isotope": "137Ba", "quadrupole_coupling_size_MHz": 7.12, "highest_NQR_line_MHz": 3.56}, "Ba2": {"Vzz_1e21_V_per_m2": -3.18, "asymmetry": 0.07, "isotope": "137Ba", "quadrupole_coupling_size_MHz": 18.2, "highest_NQR_line_MHz": 9.09}, "Ca1": {"Vzz_1e21_V_per_m2": -1.15, "asymmetry": 0.44, "isotope": "43Ca", "quadrupole_coupling_size_MHz": 1.14, "highest_NQR_line_MHz": 0.239}, "Ca2": {"Vzz_1e21_V_per_m2": 0.86, "asymmetry": 0.8, "isotope": "43Ca", "quadrupole_coupling_size_MHz": 0.848, "highest_NQR_line_MHz": 0.169}, "Ca3": {"Vzz_1e21_V_per_m2": -0.85, "asymmetry": 0.17, "isotope": "43Ca", "quadrupole_coupling_size_MHz": 0.834, "highest_NQR_line_MHz": 0.178}, "Ca4": {"Vzz_1e21_V_per_m2": 0.92, "asymmetry": 0.35, "isotope": "43Ca", "quadrupole_coupling_size_MHz": 0.908, "highest_NQR_line_MHz": 0.192}, "Ga1": {"Vzz_1e21_V_per_m2": 3.82, "asymmetry": 0.05, "Vzz_axis": "along c", "isotope": "69Ga", "quadrupole_coupling_size_MHz": 15.8, "highest_NQR_line_MHz": 7.89}, "Ga2": {"Vzz_1e21_V_per_m2": 7.91, "asymmetry": 0.6, "Vzz_axis": "along c", "isotope": "69Ga", "quadrupole_coupling_size_MHz": 32.7, "highest_NQR_line_MHz": 17.3}, "Ga3": {"Vzz_1e21_V_per_m2": 6.68, "asymmetry": 0.2, "Vzz_axis": "along c", "isotope": "69Ga", "quadrupole_coupling_size_MHz": 27.6, "highest_NQR_line_MHz": 13.9}}}, "ground_state": {"method": "r²SCAN", "program": "dft", "energy_above_hull_meV_per_atom": 50, "magnetic_order": "antiferromagnetic", "kind_of_order_is_decided_in_this_method": false}, "notes_on_the_results": {"notes": ["At Ga1, a coarser mesh of k-points changes the gradient by 14%.", "By Löwdin's projections, Ga1's p orbital along the axis of Vzz holds 0.86 electrons, and the two across it 0.94 each on average; Ga2's p orbital along the axis of Vzz holds 0.79 electrons, and the two across it 1.02 each on average; Ga3's p orbital along the axis of Vzz holds 0.83 electrons, and the two across it 1.05 each on average. These counts move charge from anions to cations, so they compare only between sites with like neighbours, and to about 0.03 electron. In our tests such counts followed large changes of a gradient, but not always those of about 10%.", "At Ba1, Ba2, Ca1, Ca2, Ca3 and Ca4, a coarser mesh of k-points may change the gradient by up to a quarter, or by 0.04 × 10²¹ V/m² where it is small.", "The gradients are those of the magnetic state, whose order, uneven filling of the orbitals or slight distortion can give a site a gradient or an asymmetry that the structure's symmetry forbids. Where it makes a site's atoms differ, the largest is given. Vzz runs from −0.85 to −0.82 at Ca3 and from +0.88 to +0.92 at Ca4. An NQR line leaves out the hyperfine field of that order, which would split it.", "The remaining notes are on the crystal's structure and ground state.", "The magnetic order is undecided, since the lowest states are too close to rank with confidence. DFT often gives a metal weak moments that the real one lacks, so this one's may not be real.", "Against the structure on which the magnetic orders were first compared, the lowest one's relaxation strains the crystal by up to 3.5% and shifts atoms by up to 0.06 Å."]}, "run_times": {"this_property": ["r²SCAN single point with electric field gradients, 2 runs (42 atoms, spin-polarised): 14 min (40 k-points) and 36 min (84 k-points) on 16 vCPUs (Intel Xeon).", "r²SCAN single point (42 atoms, 88 k-points, spin-polarised): 36 min on 16 vCPUs (Intel Xeon).", "Together these used 23 vCPU-hours."]}}